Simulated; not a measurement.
{"formula": "Na2MgNpS4", "space_group": "P2/m", "property": "band gap", "method": {"name": "HSE06, without phonons or spin–orbit coupling", "program": "dft", "known_error": "We have no test on such magnets, and in our tests on four magnetic dioxides of actinides HSE06 missed the measured gap by 0.3 eV on average."}, "notes": ["Whether the gap is direct is judged in the zone of the magnetic cell, which is twice as large as the crystal's primitive cell and folds its bands.", "Spin–orbit coupling, which is left out, splits a partly filled f shell, and may change this gap markedly.", "The remaining notes are on the crystal's structure and ground state.", "A partly filled 5f shell has several states in r²SCAN, and a calculation can end in one that is up to 0.1 eV per atom above the lowest, with another gap and another ranking of the magnetic orders.", "The ground state's moments on neptunium are the spins alone, without the orbital moments that spin–orbit coupling brings. The real moments on neptunium, and their order, may be quite different, or they may vanish.", "r²SCAN puts the filled 5f levels of neptunium too high and the empty ones too low, so the real gap may be much wider than r²SCAN's.", "r²SCAN can choose the wrong magnetic order, or give one to a crystal that really has none."], "structure": {"cell": {"a": 6.638, "b": 3.944, "c": 6.967, "beta": 108.55}, "sites": [["Na", "1a", 0, 0, 0], ["Na", "1e", 0.5, 0.5, 0], ["Mg", "1f", 0, 0.5, 0.5], ["Np", "1g", 0.5, 0, 0.5], ["S", "2m", 0.2375, 0, 0.7184], ["S", "2n", 0.2532, 0.5, 0.2722]], "relaxed_in": "r²SCAN", "starting_structure": "a calculated one from the Alexandria database"}, "values": {"band_gap_eV": 2.7, "gap_type": "indirect, but nearly direct", "least_direct_gap_eV": 2.72, "band_gap_with_spin_orbit_eV": null}, "ground_state": {"method": "r²SCAN", "program": "dft", "energy_above_hull_meV_per_atom": 20, "band_gap_eV": 1.37, "band_gap_with_spin_orbit_eV": 1.26, "magnetic_order": "antiferromagnetic"}, "notes_on_the_results": {"notes": ["HSE06 with spin–orbit coupling isn't set up here for magnets. The change that the coupling makes in r²SCAN would leave a gap of 2.60 eV, but what it does to this partly filled shell there needn't hold in HSE06."]}, "run_times": {"this_property": ["HSE06 single point with band energies, 2 runs (16 atoms, 30 k-points, bands at 5 k-points, spin-polarised): 3.4 to 4.5 min each on 16 vCPUs (AMD EPYC).", "PBEsol+U single point, 3 runs (16 atoms, 9 k-points, spin-polarised): 8 to 59 s each on 4 vCPUs (Intel Xeon), summing to 85 s.", "PBEsol+U search for the lowest filling of the orbitals (16 atoms, 9 k-points, spin-polarised, light settings): 87 s on 4 vCPUs (Intel Xeon).", "Together these used 2.3 vCPU-hours."]}}